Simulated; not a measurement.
{"formula": "AgF2", "space_group": "Pbca", "property": "effective masses", "method": {"name": "r²SCAN without spin–orbit coupling or phonons, as the bare bands' conductivity masses, averaged over each edge's carriers at 300 K", "program": "The DFT code and BoltzTraP2 26.3.1", "known_error": "We have no test on magnets, whose masses depend strongly on the functional."}, "notes": ["A carrier's mass is the harmonic mean over directions.", "The distance to the next band is the least at one k-point, among the states within 0.1 eV of the edge.", "Spin–orbit coupling splits a degenerate valence top, and can make the holes' density-of-states mass lighter.", "The moments are held in their order, which a real crystal may have lost at 300 K. Another order, even of nearly the same energy, can halve or double a heavy mass.", "Coordinates of k are in the reciprocal axes of the conventional cell.", "The remaining notes are on the crystal's structure and ground state.", "r²SCAN can choose the wrong magnetic order, or give one to a crystal that really has none."], "caution": "Some of these results are doubtful; see the notes after them.", "values": {"electron_mass_mₑ": 2.3, "electron_masses_by_direction_mₑ": {"along b": 0.92, "along a": 9.2, "along c": 10}, "electron_density_of_states_mass_mₑ": 11, "effective_density_of_conduction_states_at_300_K_per_cm3": 8.7e+20, "conduction_bottom_at": "near k = (0.14, 0.48, 0.15)", "distance_to_the_next_conduction_band_of_its_spin_eV": 0.0, "hole_mass_mₑ": 2.4, "hole_masses_by_direction_mₑ": {"along b": 2.2, "along a": 2.2, "along c": 3.0}, "hole_density_of_states_mass_mₑ": 4.2, "effective_density_of_valence_states_at_300_K_per_cm3": 2.2e+20, "valence_top_at": "zone-boundary point k = (0.5, 0.5, 0.5)", "distance_to_the_next_valence_band_of_its_spin_eV": 0.0}, "structure": {"cell": {"a": 5.145, "b": 5.622, "c": 5.782}, "sites": [["Ag", "4a", 0, 0, 0], ["F", "8c", 0.1872, 0.1978, 0.37]], "relaxed_in": "r²SCAN", "starting_structure": "a measured one from the Crystallography Open Database"}, "ground_state": {"method": "r²SCAN", "program": "dft", "energy_above_hull_meV_per_atom": 0, "magnetic_order": "antiferromagnetic"}, "notes_on_the_results": {"notes": ["Two bands of one spin meet at the conduction bottom.", "Two bands of one spin meet at the valence top.", "The gap of these bands, 0.74 eV, is well under HSE06's, 2.58, so their edges may be other states than the real ones, or have other shapes.", "The remaining notes are on the crystal's structure and ground state.", "Without a U, the gap in r²SCAN of a compound with moments on an open d shell can be several times too narrow."]}, "run_times": {"this_property": ["r²SCAN single point with band energies, 6 runs (12 atoms, 240 k-points, spin-polarised): from 11 s (bands at 2 k-points) to 60 s (bands at 320 k-points) on 16 vCPUs, summing to 4.6 min.", "BoltzTraP2, band interpolation and Boltzmann transport (12 atoms, 8 bands, 606 irreducible k-points): 6 s on 4 vCPUs (AMD EPYC).", "Together these used 73 vCPU-minutes."]}}